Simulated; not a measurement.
{"formula": "NbSeI", "space_group": "R3m", "property": "electronic permittivity and Born charges", "method": {"name": "HSE06 perturbation theory, with the ions held, on the structure from r²SCAN+rVV10, in its magnetic order", "program": "dft", "known_error": "In our tests of HSE06 on 15 magnetic insulators, beside four in which it gave no value or didn't finish, the electronic permittivity was typically 6% from the measured one, and no crystal's mean error was much over 10%, except in two compounds of Eu, whose values were 20 and 51% too high, but no tested crystal had a moment on a 4d or 5d metal."}, "notes": ["The indices and the reflectance, at normal incidence, hold well below the gap and above the vibrations, and the polarisability is by Clausius and Mossotti's relation. A single permittivity is a mean over directions, and the single index and the reflectance follow from the mean electronic permittivity. The principal indices are listed lowest first, and the birefringence is their spread.", "Tensors have x along a and y in the plane of a and b, and a Born tensor is that of the atom at its site's listed position, with a row for each direction of the field. An element's sites are numbered in the structure's order.", "The structure's stability wasn't tested in HSE06.", "The values leave out spin–orbit coupling.", "The remaining notes are on the crystal's structure and ground state.", "Without a U, the gap in r²SCAN+rVV10 of a compound with moments on an open d shell can be several times too narrow.", "r²SCAN+rVV10 can choose the wrong magnetic order, or give one to a crystal that really has none."], "caution": "Some of these results are doubtful; see the notes after them.", "values": {"electronic_permittivity": 7.86, "refractive_index": 2.8, "principal_refractive_indices": [2.745, 2.831, 2.831], "birefringence": 0.086, "reflectance_below_the_gap": 0.225, "electronic_polarisability_Å3_per_formula_unit": 13.2, "electronic_permittivity_tensor": [[8.01, 0, 0], [0, 8.01, 0], [0, 0, 7.54]], "born_charges_e": [{"site": "Nb1", "mean": 0.31, "tensor": [[-0.77, 0, 0], [0, -0.77, 0], [0, 0, 2.49]]}, {"site": "Nb2", "mean": 1.42, "tensor": [[2.35, -0.93, -0.61], [-0.93, 1.28, 0.35], [-0.37, 0.22, 0.64]]}, {"site": "Se1", "mean": -0.4, "tensor": [[-0.33, 0, 0], [0, -0.33, 0], [0, 0, -0.53]]}, {"site": "Se2", "mean": -0.21, "tensor": [[-0.37, 0.25, 0.44], [0.25, -0.08, -0.25], [0.25, -0.14, -0.18]]}, {"site": "I1", "mean": -0.9, "tensor": [[-1.23, 0, 0], [0, -1.23, 0], [0, 0, -0.23]]}, {"site": "I2", "mean": -0.88, "tensor": [[-0.56, -0.44, -0.11], [-0.44, -1.07, 0.07], [-0.16, 0.09, -1.03]]}]}, "structure": {"cell": {"a": 7.74, "c": 18.4}, "sites": [["Nb", "3a", 0, 0, 0], ["Nb", "9b", 0.1348, 0.8652, 0.8785], ["Se", "3a", 0, 0, 0.7804], ["Se", "9b", 0.1548, 0.8452, 0.6165], ["I", "3a", 0, 0, 0.2848], ["I", "9b", 0.1626, 0.8374, 0.1165]], "relaxed_in": "r²SCAN+rVV10", "starting_structure": "a measured one from the Crystallography Open Database"}, "ground_state": {"method": "r²SCAN+rVV10", "program": "dft", "energy_above_hull_meV_per_atom": 0, "magnetic_order": "ferromagnetic", "kind_of_order_is_decided_in_this_method": false}, "notes_on_the_results": {"notes": ["Where the gap without exact exchange is narrow or closed, as it is here, HSE06's electronic permittivity can be far off.", "The remaining notes are on the crystal's structure and ground state.", "The crystal's relaxation began in space group F-43m with 12 atoms in the primitive cell, and didn't keep that symmetry.", "The magnetic order is undecided, since the lowest states are too close to rank with confidence."]}, "run_times": {"this_property": ["HSE06 single point (12 atoms, 3×3×3 k-mesh, spin-polarised): 88 s on 16 vCPUs (Intel Xeon).", "HSE06 DFPT permittivity and Born charges with their ground state (12 atoms, 3×3×3 k-mesh, further k-points of its own for the field's response, spin-polarised): 6.4 min on 32 vCPUs (AMD EPYC).", "Together these used 3.8 vCPU-hours."]}}